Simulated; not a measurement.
{"formula": "Sc2RhGe2", "space_group": "C2/m", "property": "Bader charges", "method": {"name": "r²SCAN, with Bader's analysis of the density", "program": "our DFT code", "known_error": "In our tests on over 100 crystals, our DFT code's and VASP's mean charges of an element differed by 0.01 e in the median, and by about 0.3 e at most, in perchlorates, where our DFT code's match a calculation with all the electrons."}, "notes": ["Sites are numbered by element in the order of the structure's list, and are given only where an element's atoms differ by 0.05 e or more.", "A Bader charge is not an oxidation state: in a salt it's usually smaller, and in an alloy it also counts how the atoms share the space.", "Our own script averages the atoms' charges, and gives any maximum of the density on a bond between two like atoms of a non-metal or metalloid to those atoms.", "Electrons between the atoms, as in an electride, count as an atom's unless the density has a maximum there."], "caution": "The crystal's structure or ground state is in some doubt; see the notes after the results.", "values": {"mean_charges_e": {"Sc": 1.56, "Rh": -1.15, "Ge": -0.98}, "charges_of_unlike_sites_e": {"Ge1": -0.55, "Ge2": -1.42}, "mean_basin_volumes_Å3": {"Sc": 11.7, "Rh": 21.3, "Ge": 22.4}}, "structure": {"cell": {"a": 10.203, "b": 4.088, "c": 9.667, "beta": 117.38}, "sites": [["Sc", "4i", 0.0052, 0, 0.3302], ["Sc", "4i", 0.179, 0, 0.1101], ["Rh", "4i", 0.2814, 0, 0.64], ["Ge", "4i", 0.3612, 0, 0.4269], ["Ge", "4i", 0.4715, 0, 0.1182]], "relaxed_in": "r²SCAN", "starting_structure": "a calculated one from the Alexandria database"}, "ground_state": {"method": "r²SCAN", "program": "our DFT code", "energy_above_hull_meV_per_atom": 24, "magnetic_order": "none"}, "notes_on_the_results": {"notes": ["The remaining notes are on the crystal's structure and ground state.", "Another structure of this formula, one from OQMD in space group P4/mbm, lies 13 meV per atom below the crystal."]}, "run_times": {"this_property": ["Our DFT code, r²SCAN single point with Bader charges (10 atoms, 540 k-points): 19 s on 16 vCPUs (Intel Xeon)."]}}